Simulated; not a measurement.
{"formula": "TaNb5C4", "space_group": "C2/m", "property": "orbital make-up of the electronic states", "method": {"name": "r²SCAN, with Löwdin's projections of the states", "program": "our DFT code", "known_error": "In our tests on 61 crystals, our DFT code and VASP agreed within 0.05 eV on a centre and 1 point on a share nine times in ten, but another choice of orbitals often changes a share by 10 to 60% of itself, and typically moves a centre by 0.1 eV, or by 0.3 for an early metal's d and 0.7 for a metal's p."}, "notes": ["Our DFT code projects the states on free atoms' orbitals, made orthogonal by Löwdin's method, and our own script averages over energy, so counts and shares are approximate.", "A shell's centre is the mean energy of the middle 80% of its filled states, over all its element's atoms, and its marks are the means around their 10% and 90% points. Its count includes its share of the bonds, so a formally empty shell has one too.", "Energies are from the Fermi level, and states are counted down to −17 eV. A shell may have gaps between its marks, so its centre is a mean and needn't be a level. Weight in a distant band can pull a mark far out, and the centre too.", "Densities of states are of both spins, and are converged to about 5%, except beside narrow peaks and in dips. Those at the Fermi level are averaged over about 0.1 eV, so beside a steep edge they take in its tail.", "The rest of the states lies in shells that aren't named, such as most elements' outer s, or in no orbital, as between the atoms. Most metals' empty p shells aren't projected on, so their neighbours' counts and shares take in part of that weight.", "These states are calculated without spin–orbit coupling, which would split Ta 5d."], "values": {"filled_shells": {"Ta 5d": {"electrons_per_atom": 3.7, "centre_eV": null, "lower_mark_eV": null, "upper_mark_eV": -1.3}, "Nb 4d": {"electrons_per_atom": 4.0, "centre_eV": -3.02, "lower_mark_eV": null, "upper_mark_eV": -0.6}, "C 2p": {"electrons_per_atom": 3.2, "centre_eV": -4.56, "lower_mark_eV": -6.2, "upper_mark_eV": -2.5}}, "states_at_the_fermi_level_per_eV_per_atom": 0.28, "mean_states_per_eV_per_atom_in_ranges_from_the_fermi_level": {"−1.5 to 0 eV": 0.49, "−0.3 to 0 eV": 0.34, "0 to 0.3 eV": 0.34, "0 to 1.5 eV": 0.44}, "shares_at_the_fermi_level_percent": {"Nb 4d": 77, "C 2p": 10, "Ta 5d": 9, "the rest": 4}, "states_at_the_fermi_level_per_eV_per_atom_of_its_element": {"Ta 5d": 0.26, "Nb 4d": 0.44, "C 2p": 0.07}}, "structure": {"cell": {"a": 13.698, "b": 3.128, "c": 6.27, "beta": 103.81}, "sites": [["Ta", "2a", 0, 0, 0], ["Nb", "2c", 0, 0, 0.5], ["Nb", "4i", 0.3333, 0, 0.6725], ["Nb", "4i", 0.3338, 0, 0.155], ["C", "4i", 0.1662, 0, 0.0859], ["C", "4i", 0.4969, 0, 0.7483]], "relaxed_in": "r²SCAN", "starting_structure": "a calculated one from the Alexandria database"}, "ground_state": {"method": "r²SCAN", "program": "our DFT code", "energy_above_hull_meV_per_atom": 54, "magnetic_order": "none"}, "notes_on_the_results": {"notes": ["Part of Ta 5d lies far down, among the s bands, which pull its lower mark down to −10.8 eV, and can pull its centre too, which comes out at −4.80 eV, so neither is given as a value.", "Part of Nb 4d lies far down, among the s bands, which pull its lower mark down to −7.8 eV, so that isn't given as a value.", "Within 1.5 eV of the Fermi level the density of states, per eV and atom and averaged over about 0.1 eV, is highest (0.69) at −0.60 eV. It stays above half of that from −2.68 to −0.18 eV, which reaches beyond those 1.5 eV. Within 1.5 eV of the Fermi level it is lowest (0.28) at −0.05 eV."]}, "run_times": {"this_property": ["Our DFT code, r²SCAN single point with density of states (10 atoms, 864 k-points, 5,324-point k-mesh for the density of states): 59 s on 16 vCPUs (AMD EPYC)."]}}